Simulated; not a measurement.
{"formula": "Ca6AgZn5", "space_group": "Cmmm", "property": "Bader charges", "method": {"name": "r²SCAN, with Bader's analysis of the density", "program": "our DFT code", "known_error": "In our tests on over 100 crystals, our DFT code's and VASP's mean charges of an element differed by 0.01 e in the median, and by about 0.3 e at most, in perchlorates, where our DFT code's match a calculation with all the electrons."}, "notes": ["A Bader charge is not an oxidation state: in a salt it's usually smaller, and in an alloy it also counts how the atoms share the space.", "Our own script averages the atoms' charges, and gives any maximum of the density on a bond between two like atoms of a non-metal or metalloid to those atoms.", "Electrons between the atoms, as in an electride, count as an atom's unless the density has a maximum there."], "structure": {"cell": {"a": 5.176, "b": 15.538, "c": 7.305}, "sites": [["Ca", "4k", 0, 0, 0.2503], ["Ca", "8n", 0, 0.3332, 0.2506], ["Ag", "2b", 0.5, 0, 0], ["Zn", "2c", 0.5, 0, 0.5], ["Zn", "4i", 0, 0.1701, 0], ["Zn", "4j", 0, 0.1663, 0.5]], "relaxed_in": "r²SCAN", "starting_structure": "a calculated one from the Alexandria database"}, "values": {"mean_charges_e": {"Ca": 1.3, "Ag": -1.41, "Zn": -1.28}, "mean_basin_volumes_Å3": {"Ca": 15.4, "Ag": 35.6, "Zn": 33.2}}, "ground_state": {"method": "r²SCAN", "program": "our DFT code", "energy_above_hull_meV_per_atom": 31, "magnetic_order": "none"}, "run_times": {"this_property": ["Our DFT code, r²SCAN single point with Bader charges (12 atoms, 320 k-points): 14 s on 16 vCPUs (AMD EPYC)."]}}